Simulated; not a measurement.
{"formula": "Ni3B", "space_group": "I-4", "property": "electric field gradients and quadrupole couplings", "method": {"name": "r²SCAN", "program": "our DFT code", "known_error": "In our tests on 74 crystals, 83 quadrupole couplings of various elements lay typically 10% from the measured ones, and within 25% four times in five, though small ones can be far off."}, "notes": ["The gradients are for atoms at rest. Vzz is the tensor's principal value of largest size. A coupling is the size of eQVzz/h, for the isotope's tabulated quadrupole moment Q (Stone, IAEA, INDC(NDS)-0833, 2021). A site's number counts its element's sites in the structure's order."], "caution": "Some of these results are doubtful; see the notes after them.", "values": {"sites": {"Ni1": {"Vzz_1e21_V_per_m2": -3.39, "asymmetry": 0.26, "isotope": "61Ni", "quadrupole_coupling_size_MHz": 13.3, "highest_NQR_line_MHz": 6.71}, "Ni2": {"Vzz_1e21_V_per_m2": 0.75, "asymmetry": 0.74, "isotope": "61Ni", "quadrupole_coupling_size_MHz": 2.94, "highest_NQR_line_MHz": 1.6}, "Ni3": {"Vzz_1e21_V_per_m2": -1.58, "asymmetry": 0.33, "isotope": "61Ni", "quadrupole_coupling_size_MHz": 6.2, "highest_NQR_line_MHz": 3.16}, "B": {"Vzz_1e21_V_per_m2": 0.48, "asymmetry": 0.27, "Vzz_axis": "at 81° to its shortest bond (to Ni)", "isotope": "11B", "quadrupole_coupling_size_MHz": 0.466, "highest_NQR_line_MHz": 0.236}}}, "structure": {"cell": {"a": 8.353, "c": 4.15}, "sites": [["Ni", "8g", 0.0177, 0.1397, 0.2398], ["Ni", "8g", 0.0889, 0.6032, 0.0055], ["Ni", "8g", 0.1859, 0.7127, 0.521], ["B", "8g", 0.0259, 0.2108, 0.7394]], "relaxed_in": "r²SCAN", "starting_structure": "a guess, made by putting other elements into another crystal's structure, and relaxing or resizing it with learned potentials"}, "ground_state": {"method": "r²SCAN", "program": "our DFT code", "energy_above_hull_meV_per_atom": 41, "magnetic_order": "none"}, "notes_on_the_results": {"notes": ["By Löwdin's projections, B's p orbital along the axis of Vzz holds 0.93 electrons, and the two across it 0.97 each on average. These counts move charge from anions to cations, so they compare only between sites with like neighbours, and to about 0.03 electron. In our tests an imbalance of under 0.2 electron followed the gradient poorly.", "The gradient at Ni1, Ni2 and Ni3 is less sure than the known error says. In our repeats of gradients over 0.3 × 10²¹ V/m² that passed our other checks, our DFT code's and VASP's sizes differed by over a quarter at 17 of 48 sites of Ni and 12 of 44 of Ir, against 4% of all others.", "At Ni1, Ni2 and Ni3, a coarser mesh of k-points may change the gradient by up to a quarter, or by 0.04 × 10²¹ V/m² where it is small.", "The remaining notes are on the crystal's structure and ground state.", "The crystal lies 41 meV per atom above another structure of this formula, a measured one (COD 8102955) in space group Pnma."]}, "run_times": {"this_property": ["Our DFT code, r²SCAN single point with electric field gradients, 2 runs (16 atoms): 24 s (648 k-points) and 61 s (1,296 k-points) on 16 vCPUs (AMD EPYC).", "Our DFT code, r²SCAN single point (16 atoms, 648 k-points): 43 s on 16 vCPUs (AMD EPYC).", "Together these used 34 vCPU-minutes."]}}